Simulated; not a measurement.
{"formula": "Ca3Cr2Si3O12", "space_group": "Ia-3d", "property": "altermagnetism and spin splitting", "method": {"name": "r²SCAN+U (U = 1 eV on Cr)", "program": "dft", "known_error": "Its classing of a given order agreed with a second analysis for all 137 antiferromagnets in our tests, and r²SCAN overstated the largest splitting by 40% in the one metal that we set against photoemission (Yang et al., arXiv:2405.12575)."}, "notes": ["In the calculated order, spins are opposed in all of the Cr–Cr pairs at 5.20 Å and in none at 6.00 Å. The real crystal's pattern can be another.", "The remaining notes are on the crystal's structure and ground state.", "In our tests on oxides, the gap in r²SCAN with a U missed measured ones by 0.5 eV on average, and was about as often too wide as too narrow.", "r²SCAN+U can choose the wrong magnetic order, or give one to a crystal that really has none."], "structure": {"cell": {"a": 12.008}, "sites": [["Ca", "24c", 0.125, 0, 0.25], ["Cr", "16a", 0, 0, 0], ["Si", "24d", 0.375, 0, 0.25], ["O", "96h", 0.0392, 0.0479, 0.6545]], "relaxed_in": "r²SCAN+U (U = 1 eV on Cr)", "starting_structure": "a measured one from the Crystallography Open Database"}, "values": {"is_altermagnet": true, "largest_spin_moment_within_a_sphere_μB": 2.46, "wave_type": "i", "mean_splitting_in_the_top_1_eV_of_filled_states_eV": 0.002, "mean_splitting_in_the_bottom_1_eV_of_empty_states_eV": 0.001, "largest_splitting_in_those_filled_states_eV": 0.018, "is_clearly_below_other_sorts_of_order": true, "best_other_order_less_best_altermagnet_meV_per_magnetic_atom": 0.7}, "ground_state": {"method": "r²SCAN+U", "program": "dft", "energy_above_hull_meV_per_atom": 0, "magnetic_order": "antiferromagnetic"}, "notes_on_the_results": {"notes": ["It is an altermagnet, of i-wave type. No translation or inversion takes one spin's atoms to the other's, but a fourfold screw rotation does. So the two spins' bands are split, with a sign that changes across six surfaces through Γ. Of the orders that were searched, the best that isn't an altermagnet lies 0.7 meV per Cr higher. An order that alternates from cell to cell is no altermagnet. For each of the 2 distinct ways to double the cell, the one that is most like this order was also run, with no atom moved from this order's own relaxed structure. The lowest of those, which alternates across the (110) planes, lies 0.8 meV per Cr higher. The energy that is given for the best other order counts the lowest of the doubled cells too.", "The splittings leave out spin–orbit coupling, and are between each band and the same band of the other spin at its k-point. A mean splitting is over a mesh of 251 k-points that is skewed to keep off the planes where symmetry allows no splitting. The largest splitting found in the top 1 eV of the filled states is 0.018 eV, between −0.33 and −0.31 eV from the valence top, at a point near k = (0.68, 0.22, 0.02). Bands are paired in order of energy, which understates a splitting where they cross. Here k is in the reciprocal axes of the conventional cell."]}, "run_times": {"this_property": ["r²SCAN+U single point with band energies, 2 runs (80 atoms, 4×4×4 k-mesh, spin-polarised): 2.8 min (bands at 62 k-points) and 3.3 min (bands at 63 k-points) on 16 vCPUs (AMD EPYC).", "r²SCAN+U single point, 3 runs (spin-polarised): from 34 s (80 atoms, 32 k-points) to 3.5 min (160 atoms, 16 k-points) on 16 vCPUs (AMD EPYC), summing to 6.2 min.", "Together these used 3.3 vCPU-hours."]}}